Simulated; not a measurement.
{"formula": "C18H17N3O", "space_group": "P2_1/m", "property": "electric field gradients and quadrupole couplings", "method": {"name": "r²SCAN+rVV10", "program": "dft", "known_error": "In our tests on 74 crystals, 83 quadrupole couplings of various elements lay typically 10% from the measured ones, and within 25% four times in five, though small ones can be far off."}, "notes": ["The gradients are for atoms at rest. Vzz is the tensor's principal value of largest size. A coupling is the size of eQVzz/h, for the isotope's tabulated quadrupole moment Q (Stone, IAEA, INDC(NDS)-0833, 2021). A site's number counts its element's sites in the structure's order.", "Our tests had no ²H, and no ¹⁴N in a molecule. Where water or a CH₃, NH₃ or NH₄ group turns, a measured coupling is an average, and can be far smaller.", "The remaining notes are on the crystal's structure and ground state.", "In a crystal of molecules, the gap in r²SCAN+rVV10 was typically 35 to 45% narrower than by G₀W₀ in our tests."], "caution": "Some of these results are doubtful; see the notes after them.", "values": {"sites": {"C1": {"Vzz_1e21_V_per_m2": 1.89, "asymmetry": 0.49}, "C2": {"Vzz_1e21_V_per_m2": -2.89, "asymmetry": 0.85}, "C3": {"Vzz_1e21_V_per_m2": 1.65, "asymmetry": 0.17}, "C4": {"Vzz_1e21_V_per_m2": -1.61, "asymmetry": 0.19}, "C5": {"Vzz_1e21_V_per_m2": 3.93, "asymmetry": 0.11}, "C6": {"Vzz_1e21_V_per_m2": -2.99, "asymmetry": 0.71}, "C7": {"Vzz_1e21_V_per_m2": 2.71, "asymmetry": 0.1}, "C8": {"Vzz_1e21_V_per_m2": 3.09, "asymmetry": 0.52}, "C9": {"Vzz_1e21_V_per_m2": 2.55, "asymmetry": 0.43}, "C10": {"Vzz_1e21_V_per_m2": 3.67, "asymmetry": 0.12}, "C11": {"Vzz_1e21_V_per_m2": 2.51, "asymmetry": 0.19}, "C12": {"Vzz_1e21_V_per_m2": 0.62, "asymmetry": 0.63}, "H1": {"Vzz_1e21_V_per_m2": 3.25, "asymmetry": 0.17, "isotope": "2H", "quadrupole_coupling_size_MHz": 0.225, "highest_NQR_line_MHz": 0.178}, "H2": {"Vzz_1e21_V_per_m2": 2.87, "asymmetry": 0.06, "isotope": "2H", "quadrupole_coupling_size_MHz": 0.198, "highest_NQR_line_MHz": 0.152}, "H3": {"Vzz_1e21_V_per_m2": 2.83, "asymmetry": 0.09, "isotope": "2H", "quadrupole_coupling_size_MHz": 0.195, "highest_NQR_line_MHz": 0.151}, "H4": {"Vzz_1e21_V_per_m2": 2.49, "asymmetry": 0.01, "isotope": "2H", "quadrupole_coupling_size_MHz": 0.172, "highest_NQR_line_MHz": 0.13}, "H5": {"Vzz_1e21_V_per_m2": 2.86, "asymmetry": 0.04, "isotope": "2H", "quadrupole_coupling_size_MHz": 0.197, "highest_NQR_line_MHz": 0.15}, "H6": {"Vzz_1e21_V_per_m2": 2.86, "asymmetry": 0.06, "isotope": "2H", "quadrupole_coupling_size_MHz": 0.198, "highest_NQR_line_MHz": 0.151}, "H7": {"Vzz_1e21_V_per_m2": 2.79, "asymmetry": 0.04, "isotope": "2H", "quadrupole_coupling_size_MHz": 0.193, "highest_NQR_line_MHz": 0.146}, "H8": {"Vzz_1e21_V_per_m2": 2.83, "asymmetry": 0.04, "isotope": "2H", "quadrupole_coupling_size_MHz": 0.196, "highest_NQR_line_MHz": 0.149}, "H9": {"Vzz_1e21_V_per_m2": 2.75, "asymmetry": 0.02, "isotope": "2H", "quadrupole_coupling_size_MHz": 0.19, "highest_NQR_line_MHz": 0.144}, "H10": {"Vzz_1e21_V_per_m2": 2.85, "asymmetry": 0.03, "isotope": "2H", "quadrupole_coupling_size_MHz": 0.197, "highest_NQR_line_MHz": 0.149}, "H11": {"Vzz_1e21_V_per_m2": 2.84, "asymmetry": 0.07, "isotope": "2H", "quadrupole_coupling_size_MHz": 0.196, "highest_NQR_line_MHz": 0.151}, "O": {"Vzz_1e21_V_per_m2": -13.4, "asymmetry": 0.6, "isotope": "17O", "quadrupole_coupling_size_MHz": 8.3, "highest_NQR_line_MHz": 2.34}, "N1": {"Vzz_1e21_V_per_m2": -4.39, "asymmetry": 0.4, "Vzz_axis": "along b", "isotope": "14N", "quadrupole_coupling_size_MHz": 2.17, "highest_NQR_line_MHz": 1.84}, "N2": {"Vzz_1e21_V_per_m2": -9.35, "asymmetry": 0.21, "Vzz_axis": "at 59° to its shortest bond (to C)", "isotope": "14N", "quadrupole_coupling_size_MHz": 4.62, "highest_NQR_line_MHz": 3.71}}}, "structure": {"cell": {"a": 7.257, "b": 13.229, "c": 7.834, "beta": 103.89}, "sites": [["C", "2e", 0.0971, 0.25, 0.0206], ["C", "2e", 0.2063, 0.25, 0.1986], ["C", "2e", 0.8034, 0.25, 0.1162], ["C", "2e", 0.8149, 0.25, 0.4396], ["C", "2e", 0.9026, 0.25, 0.9824], ["C", "2e", 0.9069, 0.25, 0.2879], ["C", "4f", 0.0481, 0.0055, 0.2278], ["C", "4f", 0.0904, 0.0578, 0.7337], ["C", "4f", 0.1376, 0.6557, 0.447], ["C", "4f", 0.2375, 0.5131, 0.3056], ["C", "4f", 0.2844, 0.5956, 0.4174], ["C", "4f", 0.2962, 0.0422, 0.8186], ["H", "2e", 0.1687, 0.25, 0.4527], ["H", "2e", 0.1729, 0.25, 0.9173], ["H", "2e", 0.6499, 0.25, 0.0891], ["H", "2e", 0.6624, 0.25, 0.3839], ["H", "2e", 0.8232, 0.25, 0.8462], ["H", "4f", 0.0061, 0.0679, 0.1376], ["H", "4f", 0.3306, 0.5379, 0.8385], ["H", "4f", 0.3467, 0.0362, 0.279], ["H", "4f", 0.3321, 0.0788, 0.948], ["H", "4f", 0.3839, 0.0765, 0.7393], ["H", "4f", 0.4304, 0.6144, 0.4805], ["O", "2e", 0.3827, 0.25, 0.2475], ["N", "2e", 0.0988, 0.25, 0.3233], ["N", "4f", 0.0451, 0.1366, 0.6246]], "relaxed_in": "r²SCAN+rVV10", "starting_structure": "a measured one from the Crystallography Open Database"}, "ground_state": {"method": "r²SCAN+rVV10", "program": "dft", "energy_above_hull_meV_per_atom": 167, "magnetic_order": "none"}, "notes_on_the_results": {"notes": ["By Löwdin's projections, N1's p orbital along the axis of Vzz holds 1.49 electrons, and the two across it 1.26 each on average; N2's p orbital along the axis of Vzz holds 1.61 electrons, and the two across it 1.16 each on average. These counts move charge from anions to cations, so they compare only between sites with like neighbours, and to about 0.03 electron. In our tests such counts followed large changes of a gradient, but not always those of about 10%.", "Where the asymmetry is near 1, Vzz's sign and axis say little.", "The remaining notes are on the crystal's structure and ground state.", "Its volume ends 6% smaller than in the measured structure from which it began. The calculation leaves out thermal and zero-point expansion."]}, "run_times": {"this_property": ["r²SCAN+rVV10 single point with electric field gradients (78 atoms, 60 k-points): 40 s on 16 vCPUs (Intel Xeon).", "r²SCAN+rVV10 single point (78 atoms, 60 k-points): 71 s on 16 vCPUs (Intel Xeon).", "Together these used 30 vCPU-minutes."]}}